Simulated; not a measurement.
{"formula": "Li3Sc2VO6", "space_group": "P-1", "property": "electric field gradients and quadrupole couplings", "method": {"name": "r²SCAN+U (U = 1 eV on V)", "program": "dft", "known_error": "In our tests on 74 crystals, none a known magnet or with a U, 83 quadrupole couplings lay typically 10% from the measured ones, but small ones can be far off, and in four salts with nearly degenerate d orbitals Fe's Mössbauer splittings were mostly 1.6 to 3 times too large."}, "notes": ["The gradients are for atoms at rest. Vzz is the tensor's principal value of largest size. A coupling is the size of eQVzz/h, for the isotope's tabulated quadrupole moment Q (Stone, IAEA, INDC(NDS)-0833, 2021). A site's number counts its element's sites in the structure's order.", "The gradients are those of the magnetic state, whose order, uneven filling of the orbitals or slight distortion can give a site a gradient or an asymmetry that the structure's symmetry forbids. Where it makes a site's atoms differ, the largest is given. An NQR line leaves out the hyperfine field of that order, which would split it.", "The remaining notes are on the crystal's structure and ground state.", "In our tests on oxides, the gap in r²SCAN with a U missed measured ones by 0.5 eV on average, and was about as often too wide as too narrow.", "r²SCAN+U can choose the wrong magnetic order, or give one to a crystal that really has none.", "With a U, an order of the d orbitals can distort a crystal far more than it really does."], "caution": "Some of these results are doubtful; see the notes after them.", "values": {"sites": {"Li1": {"Vzz_1e21_V_per_m2": 0.073, "asymmetry": 0.45, "isotope": "7Li", "quadrupole_coupling_size_MHz": 0.071, "highest_NQR_line_MHz": 0.037}, "Li2": {"Vzz_1e21_V_per_m2": 0.054, "asymmetry": 0.89, "isotope": "7Li", "quadrupole_coupling_size_MHz": 0.052, "highest_NQR_line_MHz": 0.029}, "Sc": {"Vzz_1e21_V_per_m2": 1.82, "asymmetry": 0.34, "isotope": "45Sc", "quadrupole_coupling_size_MHz": 9.67, "highest_NQR_line_MHz": 2.05}, "V": {"Vzz_1e21_V_per_m2": -6.75, "asymmetry": 0.26, "Vzz_axis": "towards a neighbouring O", "isotope": "51V", "quadrupole_coupling_size_MHz": 8.49, "highest_NQR_line_MHz": 1.81}, "O1": {"Vzz_1e21_V_per_m2": 2.25, "asymmetry": 0.77, "isotope": "17O", "quadrupole_coupling_size_MHz": 1.39, "highest_NQR_line_MHz": 0.383}, "O2": {"Vzz_1e21_V_per_m2": 0.185, "asymmetry": 0.6, "isotope": "17O", "quadrupole_coupling_size_MHz": 0.115, "highest_NQR_line_MHz": 0.032}, "O3": {"Vzz_1e21_V_per_m2": -1.75, "asymmetry": 0.9, "isotope": "17O", "quadrupole_coupling_size_MHz": 1.09, "highest_NQR_line_MHz": 0.292}}}, "structure": {"cell": {"a": 3.05, "b": 5.98, "c": 6.746, "alpha": 101.7, "beta": 102.84, "gamma": 90.36}, "sites": [["Li", "1a", 0, 0, 0], ["Li", "2i", 0.3435, 0.6743, 0.6866], ["Sc", "2i", 0.3335, 0.1729, 0.6696], ["V", "1c", 0, 0.5, 0], ["O", "2i", 0.1569, 0.5829, 0.3123], ["O", "2i", 0.1728, 0.0715, 0.3409], ["O", "2i", 0.4838, 0.7345, 0.0055]], "relaxed_in": "r²SCAN+U (U = 1 eV on V)", "starting_structure": "a calculated one from the Alexandria database"}, "ground_state": {"method": "r²SCAN+U", "program": "dft", "energy_above_hull_meV_per_atom": 39, "magnetic_order": "antiferromagnetic"}, "notes_on_the_results": {"notes": ["By Löwdin's projections, V's d orbitals hold 3.33 electrons, and dxy + dx²−y² − (dxz + dyz)/2 − dz² is −0.64, with z along the axis of Vzz. These counts move charge from anions to cations, so they compare only between sites with like neighbours, and to about 0.03 electron. A positive imbalance makes Vzz more positive, but uneven p orbitals, which aren't counted, often outweigh it.", "Where the asymmetry is near 1, Vzz's sign and axis say little.", "The remaining notes are on the crystal's structure and ground state.", "The crystal's relaxation began in space group C2/m with 12 atoms in the primitive cell, and didn't keep that symmetry.", "Against the structure on which the magnetic orders were first compared, the lowest one's relaxation shifts atoms by up to 0.06 Å.", "The electrons with a U may settle in several states, and this is the lowest that a search found in this cell."]}, "run_times": {"this_property": ["r²SCAN+U single point with electric field gradients (24 atoms, 192 k-points, spin-polarised): 59 s on 16 vCPUs (Intel Xeon).", "r²SCAN+U single point (24 atoms, 192 k-points, spin-polarised): 63 s on 16 vCPUs (Intel Xeon).", "Together these used 33 vCPU-minutes."]}}